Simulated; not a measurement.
{"formula": "CaIrO3", "space_group": "P6_322", "property": "orbital make-up of the electronic states", "method": {"name": "r²SCAN, with Löwdin's projections of the states", "program": "our DFT code", "known_error": "In our tests on 61 crystals, our DFT code and VASP agreed within 0.05 eV on a centre and 1 point on a share nine times in ten, but another choice of orbitals often changes a share by 10 to 60% of itself, and typically moves a centre by 0.1 eV, or by 0.3 for an early metal's d and 0.7 for a metal's p."}, "notes": ["Our DFT code projects the states on free atoms' orbitals, made orthogonal by Löwdin's method, and our own script averages over energy, so counts and shares are approximate.", "A shell's centre is the mean energy of the middle 80% of its filled states, over all its element's atoms, and its marks are the means around their 10% and 90% points. Its count includes its share of the bonds, so a formally empty shell has one too.", "What a shell has below the lowest energy that is counted, as in the 2s bands of N, O and F, is left out, so its count can be short.", "Energies are from the Fermi level, and states are counted down to −12 eV. A shell may have gaps between its marks, so its centre is a mean and needn't be a level. Weight in a distant band can pull a mark far out, and the centre too.", "Densities of states are of both spins, and are converged to about 5%, except beside narrow peaks and in dips. Those at the Fermi level are averaged over about 0.1 eV, so beside a steep edge they take in its tail.", "The rest of the states lies in shells that aren't named, such as most elements' outer s, or in no orbital, as between the atoms. Most metals' empty p shells aren't projected on, so their neighbours' counts and shares take in part of that weight.", "The empty d shell of Ca is projected on for the shares, and not for the counts.", "The d shell of Ca is wide enough to take in part of the neighbours' states, so its weight at the Fermi level can be too high.", "These states are calculated without spin–orbit coupling, which would split Ir 5d.", "The remaining notes are on the crystal's structure and ground state.", "Without a U, r²SCAN can turn an insulating oxide or halide with moments into a metal.", "r²SCAN can give a metal moments that are too large, or that the real one lacks, and can choose the wrong order."], "caution": "The crystal's structure or ground state is in some doubt; see the notes after the results.", "structure": {"cell": {"a": 5.49, "c": 5.179}, "sites": [["Ca", "2c", "1/3", "2/3", 0.25], ["Ir", "2b", 0, 0, 0.25], ["O", "6g", 0.7167, 0, 0]], "relaxed_in": "r²SCAN", "starting_structure": "a calculated one from the Alexandria database"}, "values": {"filled_shells": {"Ir 5d": {"electrons_per_atom": 6.7, "centre_eV": -3.97, "lower_mark_eV": -7.2, "upper_mark_eV": -0.5}, "O 2p": {"electrons_per_atom": 5.0, "centre_eV": -4.34, "lower_mark_eV": -6.8, "upper_mark_eV": -1.7}}, "states_at_the_fermi_level_per_eV_per_atom": 0.43, "mean_states_per_eV_per_atom_in_ranges_from_the_fermi_level": {"−1.5 to 0 eV": 0.45, "−0.3 to 0 eV": 0.52, "0 to 0.3 eV": 0.33, "0 to 1.5 eV": 0.13}, "shares_at_the_fermi_level_percent": {"Ir 5d": 55, "O 2p": 41, "Ca 3d": 2, "the rest": 2}, "states_at_the_fermi_level_per_eV_per_atom_of_its_element": {"Ca 3d": 0.053, "Ir 5d": 1.17, "O 2p": 0.29}}, "ground_state": {"method": "r²SCAN", "program": "our DFT code", "energy_above_hull_meV_per_atom": 84, "magnetic_order": "ferromagnetic", "kind_of_order_is_decided_in_this_method": false}, "notes_on_the_results": {"notes": ["Within 1.5 eV of the Fermi level the density of states, per eV and atom and averaged over about 0.1 eV, is highest (0.61) at −0.35 eV. It stays above half of that from −1.88 to +0.23 eV, which reaches beyond those 1.5 eV. Within 1.5 eV of the Fermi level it is lowest (0.000) at the upper end of that range.", "The remaining notes are on the crystal's structure and ground state.", "The crystal lies 84 meV per atom above another structure of this formula, a measured one (COD 9010357) in space group Cmcm.", "The magnetic order is undecided, since the lowest states are too close to rank with confidence.", "The Ir ions lie on a symmetry axis and, by a rough count from the net moment, may have their d level partly filled, and no run started from a Jahn–Teller distortion that alternates from ion to ion. So r²SCAN could have missed a gap that needs such a distortion, or an order of the orbitals or charges.", "The moments vanish in a run with spin–orbit coupling, so the magnetic order that is given may exist only without it."]}, "run_times": {"this_property": ["Our DFT code, r²SCAN single point with density of states, 4 runs (10 atoms, 2,548-point k-mesh for the density of states, spin-polarised): from 34 s (448 k-points) to 64 s (11×11×11 k-mesh) on 16 vCPUs (AMD EPYC), summing to 3.1 min.", "Of these, the runs added for the analysis of the shells (methods run: r²SCAN) used 27 vCPU-minutes.", "Of these, the runs added for the analysis of the Fermi level (methods run: r²SCAN) used 23 vCPU-minutes.", "A calculation may also rest on runs that weren't added for it."]}}